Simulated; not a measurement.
{"formula": "Ce2H4Se", "space_group": "R-3m", "property": "effective masses", "method": {"name": "r²SCAN without spin–orbit coupling or phonons, as the bare bands' conductivity masses, averaged over each edge's carriers at 300 K", "program": "The DFT code and BoltzTraP2 26.3.1"}, "notes": ["A carrier's mass is the harmonic mean over directions.", "The distance to the next band is the least at one k-point, among the states within 0.1 eV of the edge.", "The masses are averaged over magnetic domains.", "A density-of-states mass is that of one band with both spins which would hold as many carriers.", "The moments are held in their order, which a real crystal may have lost at 300 K. Another order, even of nearly the same energy, can halve or double a heavy mass.", "Coordinates of k are in the reciprocal axes of the conventional cell.", "The remaining notes are on the crystal's structure and ground state.", "r²SCAN leaves the 4f electron of trivalent Ce at the Fermi level, which can make an insulator a metal. A partly filled 4f shell has several states in r²SCAN, and a calculation can end in one that is up to 0.1 eV per atom above the lowest.", "Beside the open 4f shell of trivalent Ce, Eu or Yb, the gap in r²SCAN usually opens at the 4f levels, and was 4 to 8 times too narrow in our tests on five oxides.", "r²SCAN can choose the wrong magnetic order, or give one to a crystal that really has none."], "caution": "Some of these results are doubtful; see the notes after them.", "structure": {"cell": {"a": 3.984, "c": 22.434}, "sites": [["Ce", "6c", 0, 0, 0.2426], ["H", "6c", 0, 0, 0.1361], ["H", "6c", 0, 0, 0.4334], ["Se", "3a", 0, 0, 0]], "relaxed_in": "r²SCAN", "starting_structure": "a calculated one, made by putting other elements into a structure from the Materials Project or the Crystallography Open Database and relaxing it with the learned potential PET-OMat"}, "values": {"electron_mass_mₑ": 7.4, "electron_masses_by_direction_mₑ": {"in the ab plane": 9.4, "along c": 5.2}, "electron_density_of_states_mass_mₑ": 5.7, "effective_density_of_conduction_states_at_300_K_per_cm3": 3.4e+20, "conduction_bottom_at": "zone-boundary point k = (0, 0.5, 1)", "distance_to_the_next_conduction_band_of_its_spin_eV": 0.01, "distance_to_the_conduction_bottom_of_the_other_spin_eV": 0.4, "hole_mass_mₑ": 11, "hole_masses_by_direction_mₑ": {"in the ab plane": 8.6, "along c": 20}, "hole_density_of_states_mass_mₑ": 7.2, "effective_density_of_valence_states_at_300_K_per_cm3": 4.8e+20, "valence_top_at": "Γ", "distance_to_the_next_valence_band_of_its_spin_eV": 0.0, "distance_to_the_valence_top_of_the_other_spin_eV": 1.45}, "ground_state": {"method": "r²SCAN", "program": "dft", "energy_above_hull_meV_per_atom": 0, "magnetic_order": "ferromagnetic", "kind_of_order_is_decided_in_this_method": false}, "notes_on_the_results": {"notes": ["HSE06 puts the conduction bottom at Γ, so the electrons' masses may differ from these.", "The gap of these bands, 0.53 eV, is well under HSE06's, 2.78, so their edges may be other states than the real ones, or have other shapes.", "The conduction band may be cerium's 4f, which r²SCAN misplaces.", "The remaining notes are on the crystal's structure and ground state.", "The magnetic order is undecided, since an order that lay near or below parallel spins in rougher runs has no final run on this structure.", "The magnetic order is in doubt, since the runs that ranked the orders may have filled the orbitals differently.", "A distortion to a lower symmetry strains the crystal by up to 0.6% and shifts atoms by up to 0.02 Å, which is averaged out in the structure that is given."], "on_the_method": {"known_error": "We have no test on magnets or on bands as narrow as its electrons' and holes', whose masses depend strongly on the functional, and whose real carriers often hop as small polarons."}}, "run_times": {"this_property": ["r²SCAN single point with band energies, 5 runs (7 atoms, 400 k-points, spin-polarised): from 1.8 min (bands at 20 k-points) to 2.5 min (bands at 320 k-points) on 4 vCPUs (Intel Xeon), summing to 11 min.", "BoltzTraP2, band interpolation and Boltzmann transport (7 atoms, 9 bands, 429 irreducible k-points): 24 s on 4 vCPUs (AMD EPYC).", "Together these used 45 vCPU-minutes."]}}